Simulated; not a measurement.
{"formula": "RbNaRuO3", "space_group": "C2/c", "property": "effective masses", "method": {"name": "r²SCAN without spin–orbit coupling or phonons, as the bare bands' conductivity masses, averaged over each edge's carriers at 300 K", "program": "The DFT code and BoltzTraP2 26.3.1"}, "notes": ["A carrier's mass is the harmonic mean over directions.", "The distance to the next band is the least at one k-point, among the states within 0.1 eV of the edge.", "Values are capped at 50 mₑ. A heavier mass is only rough, and the interpolation's noise can make it far too light.", "Coordinates of k are in the reciprocal axes of the conventional cell."], "caution": "Some of these results are doubtful; see the notes after them.", "structure": {"cell": {"a": 5.756, "b": 11.107, "c": 5.748, "beta": 100.85}, "sites": [["Rb", "4e", 0, 0.2325, 0.25], ["Na", "4e", 0, 0.9221, 0.25], ["Ru", "4e", 0, 0.5484, 0.25], ["O", "4e", 0, 0.7149, 0.25], ["O", "8f", 0.21, 0.4652, 0.4872]], "relaxed_in": "r²SCAN", "starting_structure": "a calculated one from the Alexandria database"}, "values": {"electron_mass_mₑ": 4.0, "electron_masses_by_direction_mₑ": {"normal to the ab plane": 1.6, "along a": 8.8, "along b": "over 50"}, "electron_density_of_states_mass_mₑ": 8.1, "effective_density_of_conduction_states_at_300_K_per_cm3": 5.8e+20, "conduction_bottom_at": "near k = (0.54, 0, −0.02)", "distance_to_the_next_conduction_band_eV": 0.02, "hole_mass_mₑ": 3.7, "hole_masses_by_direction_mₑ": {"at 14° from c": 1.8, "along b": 8.1, "at 14° from the normal to the bc plane": 8.2}, "hole_density_of_states_mass_mₑ": 4.1, "effective_density_of_valence_states_at_300_K_per_cm3": 2.1e+20, "valence_top_at": "zone-boundary point k = (0, 1, 0)", "distance_to_the_next_valence_band_eV": 0.36}, "ground_state": {"method": "r²SCAN", "program": "dft", "energy_above_hull_meV_per_atom": 57, "magnetic_order": "none"}, "notes_on_the_results": {"notes": ["Electrons, whose edge lies at a point near k = (0.54, 0, −0.02): 1.57 mₑ normal to the ab plane, 8.82 along a and 100 along b, with a harmonic mean of 3.96. Their density-of-states mass, with all bands and valleys, is 8.07 mₑ. At the edge's own wavevector, the next band lies 0.10 eV higher. Among the states within 0.1 eV of the edge, that vertical distance falls to about 0.02 eV.", "The gap of these bands, 0.84 eV, is well under HSE06's with spin–orbit coupling, 2.24, but HSE06 can overstate the gaps of such compounds, so either may be the nearer.", "The remaining notes are on the crystal's structure and ground state.", "At its size, the gap in r²SCAN is typically 20 to 40% too narrow, by our tests, and can be under half the real one."], "on_the_method": {"known_error": "We have no test on bands as narrow as its electrons' and holes', whose masses depend strongly on the functional, and whose real carriers often hop as small polarons."}}, "run_times": {"this_property": ["r²SCAN single point with band energies, 5 runs (12 atoms, 135 k-points): from 7 s to 28 s (both of those: bands at 320 k-points) on 16 vCPUs, summing to 72 s.", "r²SCAN single point with band energies (12 atoms, 135 k-points, bands at 1 k-point): 13 s on 4 vCPUs (Intel Xeon).", "BoltzTraP2, band interpolation and Boltzmann transport (12 atoms, 6 bands, 611 irreducible k-points): 7 s on 4 vCPUs (AMD EPYC).", "Together these used 21 vCPU-minutes."]}}